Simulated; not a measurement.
{"film": "Mo", "face": "Mo(110)", "precursor": "Mo(N(CH3)2)4", "co_reactants": ["O2"], "about": "A calculated cycle of thermal atomic layer deposition (ALD), in growth on one face of the film itself, so it says nothing of nucleation on another material. Its values are calculated, and use a measurement only where they say so. The precursor and the process may never have been tried, and volatility wasn't calculated. * marks an adsorbed species, (g) a gas and (s) a solid. Formulas show which atoms are joined, and no multiple bonds.", "caveat": "In rev-vdW-DF2's tests of this slab with Cl, CO and an adatom, a finer k-mesh than the energies' moved an energy of adsorption by up to 0.03 eV (1.5%), a wider cell (where the site was the same) by 0.02 eV (0.8%), and more held layers by 0.02 eV (0.9%), where the percentages are of those energies' mean size.", "series": ["Thermal ALD on Mo(110) with O2, in which the metal's precursor changes", "Thermal ALD on Mo(110) from Mo(N(CH3)2)4, in which the co-reactant changes", "Thermal ALD from Mo(N(CH3)2)4 and O2, in which the film or its face changes"], "conditions": "Mo(N(CH3)2)4 at 10 Pa for 2 s, then O2 at 100 Pa for 10 s, each followed by 5 s in vacuum.", "method": {"slab": "The slab was cut from the crystal at rev-vdW-DF2's lattice (a = 3.149 Å), and is 6.7 Å thick, with its lowest 50% of atoms held.", "dft": "Plane-wave PAW DFT in our DFT code. Each adsorbed fragment and each step was calculated alone on a slab about 11 to 14 Å wide. Learned potentials proposed poses and paths, and rev-vdW-DF2 gave the structures and the adsorbates' harmonic vibrations. r²SCAN+rVV10, optB88-vdW and RPBE are single points on those. optB88-vdW is close kin to rev-vdW-DF2, so their agreement shows little. RPBE has no dispersion, and can leave a molecule unbound on those structures, which acts as a false barrier to its landing, so its kinetics means little for bulky precursors.", "network": "The steps were listed by rule: the loss of each ligand, the scissions of small fragments, chosen transfers of H and of ligands, and the ways to volatile products. A step outside that list may be faster. A metal complex or silane that any of our cycles doses is taken only in the pose in which it lands, even where a step makes it on the face. Some have a form that is lower by 0.2 to about 2 eV, so such a step can be far too slow. A larger ligand breaks down only by the one or two routes that a rough search with the learned potential PET-MAD found easiest, and takes H in one order. That choice matters: for one Ru precursor, adding other cycles' carbon fragments cut the growth 7 to 600 times, and the precursor's own deposition thousands of times.", "rates": "Harmonic transition-state theory, on the adsorbates' own modes less a saddle's lowest, with those under 50 cm⁻¹ raised to that, and ideal gases with their full entropy. There's no tunnelling, and equivalent paths count once. Diffusion and a molecule's landing in its adsorbed state are assumed to have no barrier. An atom joins or leaves a solid, with no barrier, as a bare adatom. On a flat face a lone one usually lies well above the solid, so the last ligand may leave more easily at a real step or island. A metal atom can also do so with one of the face's O, as at a kink, and in a further run with one halogen. Either can give etching, which may or may not be real. Where DFT's layers of a compound film's own elements, or of Al or Zn, gather into islands, atoms also pass straight between those and the solids, which can speed etching as well as growth, though a step's values are a lone adatom's. Other atoms first have to leave theirs.", "simulation": "Our own mean-field rate equations, with 15 sites a nm² and nothing fitted to measurements, ran from the clean face for up to 100 cycles. Residues can go on building up for thousands, so even a growth that isn't marked as still changing may later fall, or stop. By-products never return, one with a metal, Si or B but no C or H leaves no faster than its vapour pressure in that functional allows (where it isn't also a reactant, and the calculated solids and 100 Pa of O2 can make it up; RPBE's is often many powers of ten above the others', and can give false etching), and the face keeps its structure. In a cycle, residues stay on top and block the face, and a solid that their chemical potentials favour is only noted. The precursor was also run by itself, on the steps that all its cycles on this face share, and once more with its metal's carbides, nitrides, oxides and phosphides free to grow and one atomic layer of the film within reach. Any carbon of its own can also become graphite, with no barrier, in a third such run, and in no other. In those three its own O, and its N except on a nitride, are crowded as its other fragments are. No other solid has a surface of its own, so the model can miss the growth of an oxide that ends a real window. The cycles ended sooner only where they repeated exactly, or were very slow to integrate. Any others are marked as still changing if their deposit varied by over 5% plus 0.005 atoms a nm² in the last 30, unless they swing. A swing's mean can depend on the time steps. Bare foreign adatoms that are under 1e-20 a site name no solid, unless the face also holds islands of them, or bare carbon chains.", "crowding": "A fragment's binding weakens as in DFT's layers of it, or of one with the same two or more atoms other than H, and steeply beyond the densest, which a small cell can make too sharp for a large ligand. Any other, and NH3, is raised by the layer's spreading pressure times its van der Waals footprint, and if it's volatile by at most its binding. Any attraction in DFT's layers is left out, unless single atoms gather into islands. A gas with a calculated vapour pressure counts as volatile above 1e-4 Pa, a sharp switch that can itself start or stop the growth. Only this cycle's own layers lend their curves, so another cycle on this face may crowd the same fragment differently. A molecule that may lie on top of the layer takes almost no room, so one that evaporates slowly can pile up past a layer. A metal complex's saddle is raised as its reactants are, and any other by the mean of its two sides. There are no hydrogen bonds between unlike species, so NH3 and H2O are hindered too much. In 5678 of our rev-vdW-DF2 calculations of a fragment or a saddle in a layer of another, made after this rule was chosen, the mean rise was 0.52 eV, and 0.80 eV by this rule, whose mean error was 0.50 eV (77% of the rises' mean size). 40% of those layers were of O, CO, Cl or F, and 75% on pure metals. A full layer can jam, since a step's products need their whole size in it, which can give a false lack of growth. Growth can be very sensitive to those sizes: making one residue 7% smaller cut one cycle's a hundredfold, and giving fragments that differ only in H their own sizes, in place of one, moved some onsets by over 200 K, in several functionals alike. The model also assumes that H crowds only H, that bare metal atoms crowd only each other, that a co-reactant's own O, N, halogen, Si, B, Al or Zn species crowd only each other (but for O beside a halide or oxide precursor), and that all the rest crowd each other. In DFT's layers those groups do crowd each other. The assumption stands in for a real layer's defects and for reactions on top of it, so the groups' amounts can add up to more than a real face holds. One further run has a single group. Where a layer was calculated in two cells, and its lone fragment binds more strongly in the wider one than in the narrower, that gain is left out, as is any smaller repulsion."}, "checks_against_measurements": ["This model missed our pass mark against published processes (70% of each outcome right, and temperatures within 50 K, better than guessing their median and 75% in order). So did an earlier version, whose cases guided its changes. It ran at its own doses, on flat faces, and is fitted to no case, but wasn't built blind to any. Growth counted, self-limited or not, at any temperature that the paper tried, unless one foreign solid stayed favoured. The figures are rev-vdW-DF2's. Its new cases are too few for a pass. Of 6 processes that grew the metal, it grew it in 3, but all of those are just old cases with one more dose. In 6 that grew an oxide or a nitride, it grew no metal, but nothing else either. For 7 precursors, its temperatures of decomposition were a mean 219 K from the published ones (42% of the absolute temperature; +162 K with its sign), or 120 K (23%; +40 K) if their carbon can become graphite, against 85 K for guessing their median. Many of the published ones are only upper bounds, and one is disputed. On the old cases, which are no test of the changes, it grew the metal in 19 of the 24 that did (RPBE in 4, and rev-vdW-DF2 in 2 if every adsorbate crowds every other), and wrongly in 3 of the 11 that didn't. It was off by 78 K (16%; +58 K) in 18 lowest reported temperatures of growth, against 47 K for guessing, and by 267 K (50%; +255 K) in 8 of decomposition, or 126 K (24%; +37 K) with graphite, against 86 K. Temperatures outside 50 to 650 °C count as those ends, and without graphite 9 of the 15 precursors didn't decompose below 650 °C. Most of the processes that grew the metal burn the ligands of Ru, Rh or Ir, and none confirms the model's growth from a chloride, or of a silicide or an aluminide.", "The model also missed our pass mark on published processes for Co, Cu, Ni, Pt, W and four nitrides, with no silicide or aluminide among them. They were listed beforehand, but the model was then changed after runs on closely related cycles, and a few weren't calculated. In rev-vdW-DF2 it grew the metal in 13 of 15 that did (7 if every adsorbate crowds every other, and 4 in RPBE), though two of those were only a Cu precursor's own decomposition. The count stayed at 13 until more of nitrogen's steps were added, which made it 14, but that came after these results had been seen, so the gain is no test. It grew the metal in just 2 of 12 more that had been set aside as poorer tests. It grew a conducting nitride in 2 of 10 that did, and only from 450 °C. Of 28 that gave an oxide, another nitride or nothing, it wrongly grew the conductor in 11 (4 with that crowding), and nothing in 14. With O₂ or O₃ as the only co-reactant, all 12 processes of Co, Cu, Ni and W really gave oxides, but it gave the metal in 7. It was off by a mean 122 K (23% of the absolute temperature; +89 K with its sign) in 11 lowest reported temperatures of growth, most of all on the nitrides, against 79 K for guessing their median. In 11 temperatures of decomposition, many only bounds and none on Cu or Ni, it was off by 264 K (51%; +264 K), or 135 K (26%; +84 K) with graphite, against 66 K. Those figures count as 650 °C the 2 that didn't grow below that, and the 7 that didn't decompose (1 with graphite).", "Against the tabulated enthalpies of 26 whole reactions of 12 precursors (halides, carbonyls and RuO₄), for each molecule of precursor, the mean absolute error was 1.57 eV (47% of the mean size) in rev-vdW-DF2, 1.59 (47%) in r²SCAN+rVV10, 1.94 (57%) in optB88-vdW and 1.76 (52%) in RPBE. Every one was too far uphill in every method, so the methods' spread doesn't show this error. VASP repeated three of them in all but RPBE, and was a further 0.05 to 0.36 eV uphill (2% to 13% of the error). In rev-vdW-DF2, 93 differences between them of over 0.3 eV (5.1 on average) were 15% off, and 95% had the right sign. So rev-vdW-DF2 missed our pass mark (0.5 eV and 15%). For 3 that burn two precursors' ligands, the mean absolute error was 5.53 eV (8.9% of the mean size) in rev-vdW-DF2, 4.46 (7.1%) in r²SCAN+rVV10, 5.67 (9.1%) in optB88-vdW and 4.88 (7.8%) in RPBE. So rev-vdW-DF2 missed our pass mark (the same).", "Against 15 barriers of small molecules on Ru, Rh, Ir and NiAl, derived from measurements (three are those of functionals that match molecular beams, one of them RPBE), the mean absolute error was 0.41 eV (46% of the mean size) in rev-vdW-DF2, 0.50 (55%) in r²SCAN+rVV10, 0.35 (39%) in optB88-vdW and 0.16 (18%) in RPBE. On average rev-vdW-DF2 put the 7 from the gas 0.56 eV (77%) too low, the 5 splittings on the surface 0.29 eV (31%) too low and the 3 recombinations 0.28 eV (22%) too high. In rev-vdW-DF2, 29 differences between them of over 0.2 eV (0.87 on average) were 58% off, and 86% had the right sign. So rev-vdW-DF2 missed our pass mark (0.2 eV and 25%, with differences under 50% off and 85% right in sign). RPBE met it. Trends between faces are barely tested. No measured case had a halogen, a precursor or a large ligand, or was on Mo or a silicide.", "Against 9 binding energies of H, O and small molecules on Ru, Rh and Ir, derived from measurements, the mean absolute error was 0.33 eV (29% of the mean size) in rev-vdW-DF2, 0.49 (43%) in r²SCAN+rVV10, 0.33 (29%) in optB88-vdW and 0.29 (25%) in RPBE. In rev-vdW-DF2, all of them were too strong. RPBE's error is mostly that of NH₃ and two alkanes, which it binds too weakly or not at all. In rev-vdW-DF2, 7 differences between them of over 0.2 eV (0.61 on average) were 25% off, and 100% had the right sign. So rev-vdW-DF2 missed our pass mark (0.2 eV and 25%, with differences under 50% off and 85% right in sign). Trends between faces are barely tested. No measured case had a halogen, a precursor or a large ligand, or was on Mo or a compound."], "this_network": {"fragments": 70, "steps": {"with a saddle": 132, "with no saddle on their lowest proposed path": 3, "with an estimated top": 4}, "layers": 17}, "how_steps_are_given": "Each functional's list is the reaction energy and the barrier (electronic, in eV), and log10 of the rate constant per second at 200, 300 and 400 °C. All are for the bare face, and count from reactants that lie apart, so crowding changes them. A rate is the constant times each reactant's coverage, and a landing's is for one site at its dose's pressure. The bonds and the prefactor are rev-vdW-DF2's, and the prefactor goes with the electronic barrier at 300 °C. The lists of fastest steps rank only scissions, chosen transfers and desorption, and not additions or most other reverse steps, which may be faster.", "cycle": {"simulation": "rev-vdW-DF2's at 525 °C", "outcome": "self-limited growth", "its last cycle's balance for each Mo atom, to two figures, without traces but with side reactions, which an endless supply of gas can make huge": "Mo(N(CH3)2)4(g) + 5.8 O2(g) → Mo(s) + 3.7 CO2(g) + 4.3 CO(g) + 12 H2(g) + 2 N2(g)", "route": "One closed route along that cycle's net flows, for one unit of Mo. Others run beside it, so its net reaction needn't be the balance.", "net": {"reaction": "Mo(N(CH3)2)4(g) + 4 O2(g) → Mo(s) + 8 CO(g) + 12 H2(g) + 2 N2(g)", "electronic energy, and free energy at 200, 300 and 400 °C with each gas at 1 bar, in eV": {"rev-vdW-DF2": [-3.22, -16.99, -19.27, -21.58], "r²SCAN+rVV10": [-1.57, -15.34, -17.62, -19.93], "optB88-vdW": [-3.76, -17.53, -19.82, -22.13], "RPBE": [-4.85, -18.62, -20.91, -23.21]}, "agreement": "The functionals agree on the sign at 300 °C, where they differ by up to 3.29 eV, or 17% of its mean size.", "by_other_methods": {"about": "Enthalpy at 298 K, partly from measurement. The gases and the solid's free atoms are in each method, in Gaussians, with rev-vdW-DF2's vibrations. The atoms condense by their elements' measured enthalpies of sublimation (CRC Handbook, 2000), and a compound forms from its elements in rev-vdW-DF2. It has no spin–orbit coupling, whose lowering of a heavy atom would put deposition further downhill. No rate or simulation uses it. Against the tabulated enthalpies of 12 reductions of gaseous halides and oxides by H₂, the mean absolute error was 0.46 eV (20% of the mean size) in ωB97M-V, 0.55 (23%) in ωB97M(2) and 0.35 (15%) in CCSD(T). So ωB97M-V missed our pass mark (0.5 eV and 15%). On the 26 reactions by which the slabs' methods were checked, the mean absolute error was 0.72 eV (21% of the mean size) in ωB97M-V, 0.85 (25%) in ωB97M(2) and 0.32 (9.4%) in CCSD(T). On the 3 that burn ligands, the mean absolute error was 1.68 eV (2.7% of the mean size) in ωB97M-V, 1.68 (2.7%) in ωB97M(2) and 0.32 (2.1%) in CCSD(T) (on the 1 that gave a value). No scored case had Rh or Ir.", "enthalpy_at_25_°C_eV": {"CCSD(T)": -10.6, "ωB97M-V": -9.63, "ωB97M(2)": -9.68}}}, "doses": [{"dose": "Mo(N(CH3)2)4", "sum": "Mo(N(CH3)2)4(g) + 8 O* → Mo(s) + 8 CO(g) + 12 H2(g) + 2 N2(g)", "steps": [{"step": "Mo(N(CH3)2)4(g) → Mo(N(CH3)2)4*", "rev-vdW-DF2": [-4.01, 0.0, 3.7, 3.6, 3.6], "r²SCAN+rVV10": [-4.4, 0.0, 3.7, 3.6, 3.6], "optB88-vdW": [-3.98, 0.0, 3.7, 3.6, 3.6], "RPBE": [-0.48, 0.0, -0.5, -1.3, -1.8]}, {"step": "Mo(N(CH3)2)4* → Mo(N(CH3)2)3* + N(CH3)2*", "rev-vdW-DF2": [-1.55, 0.05, 12.4, 12.5, 12.6], "r²SCAN+rVV10": [-1.57, 0.05, 12.4, 12.5, 12.5], "optB88-vdW": [-1.57, 0.04, 12.5, 12.6, 12.6], "RPBE": [-2.1, 0.0, 13.0, 13.1, 13.1], "bonds_at_the_saddle": "Mo–N 2.77 Å", "log10_prefactor": 12.9}, {"step": "Mo(N(CH3)2)3* → Mo(N(CH3)2)2* + N(CH3)2*", "rev-vdW-DF2": [-0.82, 0.54, 7.4, 8.4, 9.0], "r²SCAN+rVV10": [-0.87, 0.54, 7.3, 8.3, 9.0], "optB88-vdW": [-0.78, 0.54, 7.3, 8.3, 9.0], "RPBE": [-0.64, 0.5, 7.8, 8.7, 9.3], "bonds_at_the_saddle": "Mo–N 2.90 Å", "log10_prefactor": 13.1}, {"step": "Mo(N(CH3)2)2* → Mo(CH3NCH2)(N(CH3)2)* + H*", "rev-vdW-DF2": [-0.77, 0.82, 5.5, 6.7, 7.5], "r²SCAN+rVV10": [-0.88, 0.84, 5.3, 6.5, 7.4], "optB88-vdW": [-0.64, 0.95, 4.1, 5.6, 6.6], "RPBE": [-0.55, 1.03, 3.3, 4.9, 6.0], "bonds_at_the_saddle": "C–H 1.37 Å", "log10_prefactor": 13.9}, {"step": "Mo(CH3NCH2)(N(CH3)2)* → Mo(N(CH3)2)* + CH3NCH2*", "rev-vdW-DF2": [0.54, 0.98, 2.6, 4.5, 5.8], "r²SCAN+rVV10": [0.56, 1.04, 2.1, 4.0, 5.3], "optB88-vdW": [0.53, 0.95, 2.9, 4.7, 6.0], "RPBE": [0.47, 0.94, 3.2, 4.9, 6.1], "bonds_at_the_saddle": "Mo–N 2.92 Å", "log10_prefactor": 13.1}, {"step": "Mo(N(CH3)2)* → Mo* + N(CH3)2*", "rev-vdW-DF2": [-0.13, 0.48, 7.9, 8.7, 9.4], "r²SCAN+rVV10": [-0.15, 0.46, 8.1, 9.0, 9.5], "optB88-vdW": [-0.12, 0.48, 7.9, 8.7, 9.3], "RPBE": [-0.07, 0.55, 7.1, 8.1, 8.8], "bonds_at_the_saddle": "Mo–N 2.54 Å", "log10_prefactor": 13.0}, {"step": "N(CH3)2* → CH3NCH2* + H*", "times": "3", "rev-vdW-DF2": [-0.8, 0.67, 7.1, 8.1, 8.8], "r²SCAN+rVV10": [-0.91, 0.65, 7.3, 8.3, 8.9], "optB88-vdW": [-0.7, 0.78, 5.9, 7.1, 8.0], "RPBE": [-0.68, 0.76, 6.1, 7.3, 8.1], "bonds_at_the_saddle": "C–H 1.40 Å", "log10_prefactor": 14.0}, {"step": "CH3NCH2* → CH3NCH* + H*", "times": "4", "rev-vdW-DF2": [-0.65, 0.35, 10.7, 11.2, 11.5], "r²SCAN+rVV10": [-0.75, 0.35, 10.7, 11.2, 11.5], "optB88-vdW": [-0.62, 0.38, 10.4, 10.9, 11.3], "RPBE": [-0.59, 0.38, 10.4, 10.9, 11.3], "bonds_at_the_saddle": "C–H 1.55 Å", "log10_prefactor": 14.3}, {"step": "CH3NCH* → CH3N* + CH*", "times": "4", "rev-vdW-DF2": [-1.0, 0.79, 5.2, 6.6, 7.6], "r²SCAN+rVV10": [-1.09, 0.85, 4.6, 6.1, 7.2], "optB88-vdW": [-1.04, 0.75, 5.6, 7.0, 7.9], "RPBE": [-1.05, 0.79, 5.2, 6.6, 7.6], "bonds_at_the_saddle": "C–N 1.96 Å", "log10_prefactor": 13.5}, {"step": "CH3N* → CH2N* + H*", "times": "4", "rev-vdW-DF2": [-0.17, 0.48, 8.4, 9.0, 9.5], "r²SCAN+rVV10": [-0.22, 0.47, 8.4, 9.0, 9.5], "optB88-vdW": [-0.12, 0.54, 7.6, 8.4, 9.0], "RPBE": [-0.05, 0.58, 7.2, 8.1, 8.7], "bonds_at_the_saddle": "C–H 1.56 Å", "log10_prefactor": 13.2}, {"step": "CH2N* → HCN* + H*", "times": "4", "rev-vdW-DF2": [-0.71, 0.38, 10.4, 10.9, 11.2], "r²SCAN+rVV10": [-0.86, 0.31, 11.2, 11.5, 11.8], "optB88-vdW": [-0.62, 0.48, 9.3, 10.0, 10.5], "RPBE": [-0.59, 0.49, 9.3, 9.9, 10.4], "bonds_at_the_saddle": "C–H 1.35 Å", "log10_prefactor": 14.2}, {"step": "HCN* → CN* + H*", "times": "4", "rev-vdW-DF2": [-0.12, 1.12, 2.9, 4.8, 6.1], "r²SCAN+rVV10": [-0.18, 1.14, 2.7, 4.6, 5.9], "optB88-vdW": [-0.11, 1.14, 2.7, 4.6, 5.9], "RPBE": [-0.08, 1.16, 2.5, 4.4, 5.8], "bonds_at_the_saddle": "C–H 1.65 Å", "log10_prefactor": 14.6}, {"step": "CN* → C* + N*", "times": "4", "rev-vdW-DF2": [-0.51, 1.45, -1.8, 0.8, 2.7], "r²SCAN+rVV10": [-0.58, 1.51, -2.5, 0.3, 2.2], "optB88-vdW": [-0.52, 1.43, -1.6, 1.0, 2.8], "RPBE": [-0.43, 1.41, -1.4, 1.2, 3.0], "bonds_at_the_saddle": "C–N 1.88 Å", "log10_prefactor": 13.6}, {"step": "CH* → C* + H*", "times": "4", "rev-vdW-DF2": [-0.01, 1.11, 2.3, 4.2, 5.5], "r²SCAN+rVV10": [-0.03, 1.18, 1.5, 3.5, 4.9], "optB88-vdW": [0.04, 1.17, 1.6, 3.6, 5.0], "RPBE": [0.16, 1.24, 0.9, 3.0, 4.5], "bonds_at_the_saddle": "C–H 1.53 Å", "log10_prefactor": 13.9}, {"step": "C* + O* → CO*", "times": "8", "rev-vdW-DF2": [1.73, 2.56, -13.8, -9.0, -5.7], "r²SCAN+rVV10": [1.88, 2.79, -16.1, -11.0, -7.4], "optB88-vdW": [1.71, 2.54, -13.5, -8.8, -5.5], "RPBE": [1.4, 2.42, -12.3, -7.8, -4.7], "bonds_at_the_saddle": "C–O 1.88 Å", "log10_prefactor": 13.5}, {"step": "CO* → CO(g)", "times": "8", "rev-vdW-DF2": [1.97, 1.97, -4.7, -1.1, 1.4], "r²SCAN+rVV10": [2.17, 2.17, -6.7, -2.8, -0.1], "optB88-vdW": [1.91, 1.91, -4.0, -0.5, 1.8], "RPBE": [1.45, 1.45, 0.9, 3.5, 5.3], "log10_prefactor": 16.2}, {"step": "2 N* → N2*", "times": "2", "rev-vdW-DF2": [1.97, 2.59, -13.7, -8.9, -5.6], "r²SCAN+rVV10": [2.1, 2.78, -15.8, -10.7, -7.0], "optB88-vdW": [2.07, 2.63, -14.1, -9.3, -5.8], "RPBE": [2.01, 2.6, -13.8, -9.0, -5.6], "bonds_at_the_saddle": "N–N 1.82 Å", "log10_prefactor": 13.8}, {"step": "N2* → N2(g)", "times": "2", "rev-vdW-DF2": [1.61, 1.61, -0.6, 2.4, 4.4], "r²SCAN+rVV10": [1.8, 1.8, -2.6, 0.7, 3.0], "optB88-vdW": [1.5, 1.5, 0.6, 3.3, 5.2], "RPBE": [0.78, 0.78, 8.3, 9.7, 10.6], "log10_prefactor": 16.5}, {"step": "2 H* → H2*, with no saddle by assumption", "times": "12", "note": "Many starts of H2* fell apart as they relaxed on the learned potential PET-MAD, so the simulation lets it split and rejoin with no saddle, beside any path that has one. DFT didn't test that.", "reaction_energy_eV": {"rev-vdW-DF2": 1.01, "r²SCAN+rVV10": 1.13, "optB88-vdW": 0.99, "RPBE": 0.95}}, {"step": "H2* → H2(g)", "times": "12", "rev-vdW-DF2": [0.4, 0.4, 10.5, 11.1, 11.6], "r²SCAN+rVV10": [0.49, 0.49, 9.5, 10.3, 10.9], "optB88-vdW": [0.35, 0.35, 11.0, 11.6, 11.9], "RPBE": [0.21, 0.21, 12.6, 12.8, 13.0], "log10_prefactor": 14.7}, {"step": "Mo* → Mo(s)", "reaction_energy_eV": {"rev-vdW-DF2": -1.12, "r²SCAN+rVV10": -1.18, "optB88-vdW": -1.03, "RPBE": -0.99}}]}, {"dose": "O2", "sum": "4 O2(g) → 8 O*", "steps": [{"step": "O2(g) → O2*", "times": "4", "rev-vdW-DF2": [-1.65, 0.0, 5.2, 5.1, 5.1], "r²SCAN+rVV10": [-1.42, 0.0, 5.2, 5.1, 5.1], "optB88-vdW": [-1.7, 0.0, 5.2, 5.1, 5.1], "RPBE": [-1.24, 0.0, 5.2, 5.1, 5.1]}, {"step": "O2* → 2 O*, with no saddle by assumption", "times": "4", "note": "Many starts of O2* fell apart as they relaxed on the learned potential PET-MAD, so the simulation lets it split and rejoin with no saddle, beside any path that has one. DFT didn't test that.", "reaction_energy_eV": {"rev-vdW-DF2": -6.85, "r²SCAN+rVV10": -7.38, "optB88-vdW": -6.89, "RPBE": -6.29}}]}]}, "competing_reactions": {"fastest_steps_of_each_reactant_and_ligand": {"Mo(N(CH3)2)4*": [{"step": "Mo(N(CH3)2)4* → Mo(N(CH3)2)3* + N(CH3)2*", "values": "as above"}, {"step": "Mo(N(CH3)2)4* → Mo(CH3NCH2)(N(CH3)2)3* + H*", "rev-vdW-DF2": [-1.2, 0.39, 10.0, 10.6, 10.9], "r²SCAN+rVV10": [-1.3, 0.44, 9.6, 10.2, 10.6], "optB88-vdW": [-1.07, 0.45, 9.4, 10.0, 10.5], "RPBE": [-1.12, 0.21, 11.9, 12.1, 12.3], "bonds_at_the_saddle": "C–H 1.51 Å", "log10_prefactor": 14.0}, {"step": "Mo(N(CH3)2)4* + O* → Mo(CH3NCH2)(N(CH3)2)3* + OH*", "rev-vdW-DF2": [-0.09, 1.25, 1.9, 3.9, 5.4], "r²SCAN+rVV10": [-0.13, 1.31, 1.2, 3.4, 4.9], "optB88-vdW": [0.04, 1.38, 0.5, 2.8, 4.4], "RPBE": [-0.01, 1.34, 0.9, 3.1, 4.7], "bonds_at_the_saddle": "C–H 1.48 Å, H–O 1.24 Å", "log10_prefactor": 14.9}, {"step": "Mo(N(CH3)2)4* → Mo(N(CH3)2)4(g)", "rev-vdW-DF2": [4.01, 4.01, -20.4, -13.1, -7.9], "r²SCAN+rVV10": [4.4, 4.4, -24.6, -16.5, -10.9], "optB88-vdW": [3.98, 3.98, -20.1, -12.8, -7.7], "RPBE": [0.48, 0.48, 13.0, 13.1, 13.1], "log10_prefactor": 22.2}], "O2*": [{"step": "O2* → 2 O*", "rev-vdW-DF2": [-6.85, 0.08, 11.6, 11.7, 11.8], "r²SCAN+rVV10": [-7.38, 0.05, 11.9, 12.0, 12.1], "optB88-vdW": [-6.89, 0.08, 11.6, 11.8, 11.9], "RPBE": [-6.29, 0.14, 11.0, 11.2, 11.4], "bonds_at_the_saddle": "O–O 1.30 Å", "log10_prefactor": 12.4}, {"step": "O2* → O2(g)", "rev-vdW-DF2": [1.65, 1.65, -1.2, 1.7, 3.7], "r²SCAN+rVV10": [1.42, 1.42, 1.2, 3.7, 5.4], "optB88-vdW": [1.7, 1.7, -1.8, 1.2, 3.3], "RPBE": [1.24, 1.24, 3.1, 5.3, 6.8], "log10_prefactor": 16.2}], "N(CH3)2*": [{"step": "N(CH3)2* → CH3NCH2* + H*", "values": "as above"}]}, "the_precursor_alone": {"about": "One dose and purge of the precursor on the clean face at 400 °C, in rev-vdW-DF2's simulation.", "gases_given_off_less_taken_up_per_nm2": {"H2(g)": 12, "Mo(N(CH3)2)4(g)": -1.0, "N2(g)": 0.11}, "left_on_each_nm2": {"N*": 3.9, "C2*": 3.8, "C*": 0.65}, "one_of_its_routes": "Mo(N(CH3)2)4(g) → Mo(s) + 12 H2(g) + 4 C2* + 4 N*", "steps": [{"step": "Mo(N(CH3)2)4(g) → Mo(N(CH3)2)4*", "values": "as above"}, {"step": "Mo(N(CH3)2)4* → Mo(N(CH3)2)3* + N(CH3)2*", "values": "as above"}, {"step": "Mo(N(CH3)2)3* → Mo(N(CH3)2)2* + N(CH3)2*", "values": "as above"}, {"step": "Mo(N(CH3)2)2* → Mo(CH3NCH2)(N(CH3)2)* + H*", "values": "as above"}, {"step": "Mo(CH3NCH2)(N(CH3)2)* → Mo(N(CH3)2)* + CH3NCH2*", "values": "as above"}, {"step": "Mo(N(CH3)2)* → Mo* + N(CH3)2*", "values": "as above"}, {"step": "N(CH3)2* → CH3NCH2* + H*", "times": "3", "values": "as above"}, {"step": "CH3NCH2* → CH3NCH* + H*", "times": "4", "values": "as above"}, {"step": "CH3NCH* → CH3N* + CH*", "times": "4", "values": "as above"}, {"step": "CH3N* → CH2N* + H*", "times": "4", "values": "as above"}, {"step": "CH2N* → HCN* + H*", "times": "4", "values": "as above"}, {"step": "HCN* → CN* + H*", "times": "4", "values": "as above"}, {"step": "CN* → C* + N*", "times": "4", "values": "as above"}, {"step": "CH* → C* + H*", "times": "4", "values": "as above"}, {"step": "2 C* → C2*", "times": "4", "rev-vdW-DF2": [-0.13, 1.65, -4.3, -1.3, 0.9], "r²SCAN+rVV10": [-0.1, 1.72, -5.0, -1.9, 0.4], "optB88-vdW": [-0.21, 1.57, -3.5, -0.6, 1.4], "RPBE": [-0.35, 1.39, -1.5, 1.1, 2.8], "bonds_at_the_saddle": "C–C 2.06 Å", "log10_prefactor": 13.2}, {"step": "2 H* → H2*, with no saddle by assumption", "times": "12", "values": "as above"}, {"step": "H2* → H2(g)", "times": "12", "values": "as above"}, {"step": "Mo* → Mo(s)", "values": "as above"}]}, "by_thermodynamics": {"about": "Each reactant's most favourable overall reaction by itself or with the film, whatever its rate, among the calculated solids and this network's gases, by rev-vdW-DF2's free energy at 300 °C.", "Mo(N(CH3)2)4": {"reaction": "23 Mo(s) + Mo(N(CH3)2)4(g) → 8 Mo2C(s) + 4 Mo2N(s) + 12 H2(g)", "electronic energy, and free energy at 200, 300 and 400 °C with each gas at 1 bar, in eV": {"rev-vdW-DF2": [-6.61, -15.47, -16.73, -18.03], "r²SCAN+rVV10": [-4.98, -13.84, -15.09, -16.4], "optB88-vdW": [-6.14, -14.99, -16.25, -17.55], "RPBE": [-2.38, -11.24, -12.49, -13.79]}, "agreement": "The functionals agree on the sign at 300 °C, where they differ by up to 4.24 eV, or 28% of its mean size."}, "O2": {"reaction": "Mo(s) + O2(g) → MoO2(s)", "electronic energy, and free energy at 200, 300 and 400 °C with each gas at 1 bar, in eV": {"rev-vdW-DF2": [-6.27, -5.32, -5.13, -4.94], "r²SCAN+rVV10": [-6.48, -5.53, -5.34, -5.15], "optB88-vdW": [-6.56, -5.61, -5.42, -5.23], "RPBE": [-5.19, -4.23, -4.04, -3.86]}, "agreement": "The functionals agree on the sign at 300 °C, where they differ by up to 1.38 eV, or 28% of its mean size."}}, "decomposition_in_the_gas": {"method": "Single points in Gaussian bases in our DFT code, on PBE0-D3(BJ) structures, for the single steps that a search with the learned potential OrbMol-v2 found likeliest. Saddles have transition-state theory's rates, and bonds that break without one a ceiling, from rejoining at every collision. The rates are for 10 Pa of the vapour in 100 Pa of N2, and are forward ones alone, so less is lost where the products rejoin. Surfaces, chains and routes of several steps aren't counted, and can be far faster. Against 5 measured rates of silanes' and aluminium alkyls' eliminations at high pressure, the rates were off by a mean factor of 18.1 in ωB97M-V, 19.8 in PBE0-D3(BJ) and 86.0 in r²SCAN-D4. As free-energy barriers, in ωB97M-V, 8 differences between them of over 0.2 eV (0.68 on average) were 29% off, and 100% had the right sign. So ωB97M-V missed our pass mark (tenfold, with differences under 50% off and 85% right in sign). No transition metal's rate was checked, nor the slowing at low pressure. These rates aren't in the simulation.", "Mo(N(CH3)2)4": {"fastest_at_400_°C": "Mo(N(CH3)2)4 → Mo(N(CH3)2)3(CH3N) + CH3", "log10 of a ceiling on the calculated channels' forward rate per second at 200, 300 and 400 °C": {"ωB97M-V": [-1.0, 2.5, 5.1], "PBE0-D3(BJ)": [0.7, 4.1, 6.2], "r²SCAN-D4": [4.8, 6.6, 6.8], "ωB97M(2)": [0.7, 4.1, 6.2]}}, "O2": {"fastest_at_400_°C": "O2 → 2 O", "log10 of a ceiling on the calculated channels' forward rate per second at 200, 300 and 400 °C": {"ωB97M-V": [-48.3, -38.7, -32.0], "PBE0-D3(BJ)": [-49.1, -39.4, -32.5], "r²SCAN-D4": [-51.4, -41.2, -34.1], "ωB97M(2)": [-47.9, -38.4, -31.7], "CCSD(T)": [-45.8, -36.6, -30.2]}}}}, "simulated_growth": {"about": "Simulated every 25 °C. Growth is the metal's atoms a nm² in the last cycle, and counts from 0.15. It's unlimited, as in chemical vapour deposition, if it's over 30 or if a dose of the precursor by itself still deposits over a quarter as much after 200 to 1,900 s of it, on the shared steps, which lack any traps or routes that this cycle's add. That deposit may then still be changing, by tenfold or more. What one reactant deposits otherwise is named at about that share, and etching is a net loss of the metal. Such rates assume an endless supply of gas. Self-limited growth needn't be saturated, since the cycle may clear the residues that stop a reactant by itself. A window is where growth is self-limited, the metal's share of the deposit is within 9 at.% of the film's, the precursor doesn't go on depositing with its residues, and no foreign solid is named. One is named only if it's favoured at the end of every dose (in unlimited growth, of the precursor's), among the elements and the incomplete set of compounds, nearly all binary, that were calculated. The face also has to hold over one atom a nm² of each of its foreign elements, even if only in whole ligands, so a solid may be favoured within a window too. Of several, the one that gains most for each of its atoms is named, though another may be more stable. All four functionals put every checked deposition from a halide, a carbonyl or RuO4 too far uphill, by about half of its enthalpy's mean size, so a lack of growth, or etching, may be false even where they agree.", "doubt": "With O2 or O3 alone, all 12 checked published processes of Co, Cu, Ni and W gave oxides, which can't grow in these cycles, so the growth of metallic Mo is probably false. The precursor's carbon has no sink in the model's main runs, so any that stays shuts the face, and limits the growth by assumption. A lack of deposition by the precursor alone, or a window's upper end, is therefore no sign that it's stable. In the other limit, if its carbon can also become graphite with no barrier, which may be too easy, the precursor alone first goes on depositing at 525 °C in rev-vdW-DF2. Only bare C atoms and chains become graphite, so any other fragments can jam the face, and delay that by over 100 K. Near or below the simulated amounts of O*, DFT's layers rebuild the face or react, so their saturation is unsure, and a real face may go on reacting.", "rev-vdW-DF2": {"outcomes": {"50 to 450 °C": "no growth of Mo, with solid MoO2 favoured", "475 to 500 °C": "no growth of Mo", "525 to 650 °C": "self-limited growth"}, "°C": [100, 150, 200, 250, 300, 350, 400], "Mo in a cycle": [0, 0, 0, 0, 0, 0, 0], "Mo from the precursor alone, with no sink for its carbon": [0, 0, 0, 0, 0, 0, 0], "Mo from the precursor alone, if its residues can form solids, and its carbon graphite, with no barrier": [0.0064, 0, 0, 0, 0, 0, 0], "C left in broken ligands by its first dose": [9.6, 9.5, 8.9, 8.9, 8.8, 8.6, 8.3], "at_400_°C_where_the_cycles_give_no_growth": {"left_on_each_nm2": {"O*": 15, "N*": 4.9, "MoO(N(CH3)2)*": 1.0}, "most_limiting_step": "The face is still slowly filling with C, of which the doses remove less than they bring."}}, "r²SCAN+rVV10": {"outcomes": {"50 to 500 °C": "no growth of Mo, with solid MoO2 favoured", "525 to 550 °C": "no growth of Mo", "575 to 650 °C": "self-limited growth"}, "°C": [100, 150, 200, 250, 300, 350, 400], "Mo in a cycle": [0, 0, 0, 0, 0, 0, 0], "Mo from the precursor alone, with no sink for its carbon": [0, 0, 0, 0, 0, 0, 0], "Mo from the precursor alone, if its residues can form solids, and its carbon graphite, with no barrier": [0, 0, 0, 0, 0, 0, 0], "C left in broken ligands by its first dose": [8.2, 11, 9.1, 8.9, 8.9, 8.8, 8.7], "at_400_°C_where_the_cycles_give_no_growth": {"left_on_each_nm2": {"O*": 15, "N*": 6.8, "MoO(N(CH3)2)*": 0.39}, "most_limiting_step": "The face is still slowly filling with C, of which the doses remove less than they bring."}}, "optB88-vdW": {"outcomes": {"50 to 475 °C": "no growth of Mo, with solid MoO2 favoured", "500 to 650 °C": "self-limited growth"}, "°C": [100, 150, 200, 250, 300, 350, 400], "Mo in a cycle": [0, 0, 0, 0, 0, 0, 0], "Mo from the precursor alone, with no sink for its carbon": [0, 0, 0, 0, 0, 0, 0], "Mo from the precursor alone, if its residues can form solids, and its carbon graphite, with no barrier": [0.027, 0, 0, 0, 0, 0, 0], "C left in broken ligands by its first dose": [10, 9.2, 8.9, 8.9, 8.8, 8.6, 8.1], "at_400_°C_where_the_cycles_give_no_growth": {"left_on_each_nm2": {"O*": 16, "N*": 4.2, "MoO(N(CH3)2)*": 1.2}, "most_limiting_step": "The face is still slowly filling with C, of which the doses remove less than they bring."}}, "RPBE": {"outcomes": {"50 to 550 °C": "no growth of Mo, with solid Mo4O11 favoured", "575 to 650 °C": "no growth of Mo"}, "°C": [100, 150, 200, 250, 300, 350, 400], "Mo in a cycle": [0, 0, 0, 0, 0, 0, 0], "Mo from the precursor alone, with no sink for its carbon": [0, 0, 0, 0, 0, 0, 0], "Mo from the precursor alone, if its residues can form solids, and its carbon graphite, with no barrier": [0, 0, 0, 0, 0, 0, 0], "still_changing_in_the_last_cycle": "525 °C", "C left in broken ligands by its first dose": [2.9, 2.5, 2.5, 2.6, 2.0, 1.5, 1.1], "at_400_°C_where_the_cycles_give_no_growth": {"left_on_each_nm2": {"O*": 14, "N*": 3.6}, "most_limiting_step": "The face is still slowly filling with N, of which the doses remove less than they bring."}}, "rev-vdW-DF2, if every adsorbate crowds every other": {"50 °C": "no growth of Mo, with solid MoO2 favoured", "75 to 275 °C": "no growth of Mo, with solid C favoured", "300 to 650 °C": "no growth of Mo, with solid MoO2 favoured"}}, "one_simulated_cycle": {"about": "Cycle 17 of rev-vdW-DF2's simulation at 525 °C, on each nm². Only the largest amounts are given.", "doses": [{"dose": "Mo(N(CH3)2)4", "gases_given_off_less_taken_up": {"H2(g)": 2.4, "CO(g)": 0.85, "N2(g)": 0.38, "CO2(g)": 0.28, "Mo(N(CH3)2)4(g)": -0.2}, "left_after_its_purge": {"O*": 14, "N*": 6.9, "C*": 0.28, "C2*": 0.086}}, {"dose": "O2", "gases_given_off_less_taken_up": {"O2(g)": -1.2, "CO2(g)": 0.45, "N2(g)": 0.014}, "left_after_its_purge": {"O*": 15, "N*": 6.9}}]}, "simulated_window_up_to_400_°C": {"rev-vdW-DF2": "none", "r²SCAN+rVV10": "none", "optB88-vdW": "none", "RPBE": "none", "agreement": "No functional has one.", "rev-vdW-DF2, if every adsorbate crowds every other": "none", "solids_within_a_cycle": "At 525 °C rev-vdW-DF2 favours solid MoO2 after O2, by 1.41 eV an atom. The model keeps such atoms on top, for another dose to remove, so a real film may be less pure, or that solid."}}